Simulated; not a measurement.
{"formula": "Pd6Zn3In", "space_group": "P2_1/m", "property": "Bader charges", "method": {"name": "r²SCAN, with Bader's analysis of the density", "program": "our DFT code", "known_error": "In our tests on over 100 crystals, our DFT code's and VASP's mean charges of an element differed by 0.01 e in the median, and by about 0.3 e at most, in perchlorates, where our DFT code's match a calculation with all the electrons."}, "notes": ["Sites are numbered by element in the order of the structure's list, and are given only where an element's atoms differ by 0.05 e or more.", "A Bader charge is not an oxidation state: in a salt it's usually smaller, and in an alloy it also counts how the atoms share the space.", "Our own script averages the atoms' charges, and gives any maximum of the density on a bond between two like atoms of a non-metal or metalloid to those atoms.", "Electrons between the atoms, as in an electride, count as an atom's unless the density has a maximum there."], "values": {"mean_charges_e": {"Pd": -0.37, "Zn": 0.5, "In": 0.73}, "charges_of_unlike_sites_e": {"Pd1": -0.38, "Pd2": -0.44, "Pd3": -0.28, "Pd4": -0.33, "Pd5": -0.41, "Pd6": -0.39}, "mean_basin_volumes_Å3": {"Pd": 16.5, "Zn": 11.2, "In": 15.3}}, "structure": {"cell": {"a": 8.125, "b": 4.11, "c": 8.939, "beta": 97.07}, "sites": [["Pd", "2e", 0.0341, 0.25, 0.3983], ["Pd", "2e", 0.2332, 0.25, 0.9828], ["Pd", "2e", 0.3424, 0.25, 0.2942], ["Pd", "2e", 0.436, 0.25, 0.5908], ["Pd", "2e", 0.6693, 0.25, 0.215], ["Pd", "2e", 0.8779, 0.25, 0.8091], ["Zn", "2e", 0.1505, 0.25, 0.6862], ["Zn", "2e", 0.747, 0.25, 0.5213], ["Zn", "2e", 0.9522, 0.25, 0.1039], ["In", "2e", 0.5606, 0.25, 0.8865]], "relaxed_in": "r²SCAN", "starting_structure": "a calculated one from the Alexandria database"}, "ground_state": {"method": "r²SCAN", "program": "our DFT code", "energy_above_hull_meV_per_atom": 24, "magnetic_order": "none"}, "run_times": {"this_property": ["Our DFT code, r²SCAN single point with Bader charges (20 atoms, 320 k-points): 26 s on 16 vCPUs (AMD EPYC)."]}}